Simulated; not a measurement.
{"formula": "Cs2KMg2H7", "space_group": "I4/mmm", "property": "electric field gradients and quadrupole couplings", "method": {"name": "r²SCAN", "program": "dft", "known_error": "In our tests on 74 crystals, 83 quadrupole couplings of various elements lay typically 10% from the measured ones, and within 25% four times in five, though small ones can be far off."}, "notes": ["The gradients are for atoms at rest. Vzz is the tensor's principal value of largest size. A coupling is the size of eQVzz/h, for the isotope's tabulated quadrupole moment Q (Stone, IAEA, INDC(NDS)-0833, 2021). A site's number counts its element's sites in the structure's order.", "Our tests had no ²H.", "The remaining notes are on the crystal's structure and ground state.", "The gap in r²SCAN is typically 20 to 30% too narrow, by our tests."], "values": {"sites": {"Cs": {"Vzz_1e21_V_per_m2": 3.66, "asymmetry": 0.0, "isotope": "133Cs", "quadrupole_coupling_size_MHz": 0.304, "highest_NQR_line_MHz": 0.065}, "K": {"Vzz_1e21_V_per_m2": -0.065, "asymmetry": 0.0, "isotope": "39K", "quadrupole_coupling_size_MHz": 0.094, "highest_NQR_line_MHz": 0.047}, "Mg": {"Vzz_1e21_V_per_m2": -1.31, "asymmetry": 0.0, "Vzz_axis": "along c (towards a neighbouring H)", "isotope": "25Mg", "quadrupole_coupling_size_MHz": 6.32, "highest_NQR_line_MHz": 1.9}, "H1": {"Vzz_1e21_V_per_m2": 0.65, "asymmetry": 0.0, "isotope": "2H", "quadrupole_coupling_size_MHz": 0.045, "highest_NQR_line_MHz": 0.034}, "H2": {"Vzz_1e21_V_per_m2": 0.26, "asymmetry": 0.0, "isotope": "2H", "quadrupole_coupling_size_MHz": 0.018, "highest_NQR_line_MHz": 0.014}, "H3": {"Vzz_1e21_V_per_m2": 0.38, "asymmetry": 0.01, "isotope": "2H", "quadrupole_coupling_size_MHz": 0.027, "highest_NQR_line_MHz": 0.02}}}, "structure": {"cell": {"a": 4.169, "c": 22.845}, "sites": [["Cs", "4e", 0, 0, 0.1828], ["K", "2a", 0, 0, 0], ["Mg", "4e", 0, 0, 0.4147], ["H", "2b", 0, 0, 0.5], ["H", "4e", 0, 0, 0.3296], ["H", "8g", 0, 0.5, 0.0853]], "relaxed_in": "r²SCAN", "starting_structure": "a calculated one from the Alexandria database"}, "ground_state": {"method": "r²SCAN", "program": "dft", "energy_above_hull_meV_per_atom": 15, "magnetic_order": "none"}, "run_times": {"this_property": ["r²SCAN single point with electric field gradients (12 atoms, 243 k-points): 13 s on 4 vCPUs (Intel Xeon)."]}}